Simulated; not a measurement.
{"material": "amorphous SiO₂/largely crystalline HfO₂ with an oxide layer of Pa, at 3.6×10¹⁴ cations/cm²", "family": "thinner and thicker dipole layers between amorphous silica and largely crystalline hafnia", "design": {"dopant": "Pa", "codopant": null, "share": 50, "cations": 4}, "added_cations_1e14_per_cm2": {"Pa": 3.63}, "method": "Learned potentials made this structure. NEP89 quenched the two films, and PET-MAD relaxed them, and then, with every mass set to 25 u, melted the middle of the stack at 5000 K, held it at 3200 K for 4.5 ps, cooled it to 1400 K in 9 ps and then to 100 K, and relaxed it. r²SCAN at 500 eV (PAW, Γ point, dipole correction) then relaxed it for up to 12 steps, towards 0.12 eV/Å. Atoms tagged 0 stayed where the potentials put them, and those tagged 2 moved as one body. The undoped stacks' and crystalline oxides' values were calculated beforehand in the DFT code, with the same PAW files. A threshold shift is the vacuum step of a blank, which is the same stack with a layer of HfO₂, less this stack's. The blank's layer has as many cations as this one. What HSE06 adds to the blank is taken from a blank with eight. No cell was tested for whether bonds still join the silica to the hafnia.", "check_against_measurements": "At this dose the method failed its check. With La, Al and Y, mean shifts from the blank were 0.165 V off, where predicting no shift gives 0.166, though the three came out in the measured order. From the stack with no layer, which wasn't the check's zero, they were 0.05 V off. The measured values were interpolated or scaled from other doses, and the other elements and quantities are unchecked at this one. No measured shift was compared for Pa.", "limits": "There is no silicon channel, gate metal or fixed charge, and the layer was put at the interface by hand. The potentials have no explicit long-range electrostatics. PET-MAD's energies favour large dipoles more than r²SCAN's do, so it probably exaggerates differences between layers. The slab's free faces can set its gap. The melt's height is fixed by an assumed volume for each oxide, which the added thickness mostly repeats.", "note": "This is one small glass. Its step scatters from glass to glass by 0.6 to 1.2 V, depending on the layer, so only the mean of many is a prediction. A state's shares are as the DFT code divides it among the atoms, and another division would give other shares.", "zero_of_the_shifts": "The blank only adds HfO₂ to HfO₂, which should shift nothing, yet its vacuum step lies 0.21 ± 0.05 V from that of the stack with no layer, for an unknown cause. So the zero of these shifts is unsure by about that much, and those from the blank were mostly more negative than the measured ones.", "threshold_shift_of_all_cells_V": {"mean": -0.233, "standard_error": 0.067, "cells": 126, "mean_from_the_stack_with_no_layer": -0.027}, "r2SCAN": {"vacuum_step_hafnia_less_silica_eV": -0.886, "slab_gap_eV": 3.01, "highest_filled_state_shares": {"O": 0.95, "Si": 0.0, "Hf": 0.05, "Pa": 0.0}, "lowest_empty_state_shares": {"O": 0.1, "Si": 0.0, "Hf": 0.01, "Pa": 0.89}, "threshold_shift_V": -0.033, "largest_force_left_eV_per_angstrom": 0.046, "dopants": {"Pa": {"effective_coordination_number": 5.26, "oxygen_bond_angstrom": 2.178, "share_of_its_oxygens_on_Si": 0.25, "share_of_its_oxygens_on_Hf": 0.8}}, "Si_O_Si_bridges": 43, "oxygens_on_one_Si": 10, "O_O_bonds": 0}, "structure_from_the_learned_potentials": {"cell_angstrom": [10.5, 10.5, 28.0], "elements": "O Si O Si O O O O O O Si O Si O O O O Si O Si O O O Si O O Si O O O O Si Si Si O O Si O Si O O O O O O O Si Si Si O Si O Si Si O Si O O O O Si O Si Si O O O O O O Si O O Hf O O Hf Hf Hf Hf O Hf O O Hf O Hf Hf Hf Hf O Hf O O O Hf O O Hf Hf O O O O O O O O O O O Hf Hf O O O O O Hf O Hf Hf O Hf Hf O O O Hf O O O O O O O Hf O O O O O O O O O O Pa O O Pa O O O Pa O O Pa", "tags": "01110011101001001010010001100110000011100011000111010000011110111111101121121222211212222111122112211222212212121121222121121112222112111112121111111111111111", "positions_angstrom": [[3.092, 1.121, 7.505], [1.928, 6.655, 10.971], [5.33, 5.941, 9.682], [6.02, 9.31, 10.82], [2.183, 6.984, 5.714], [3.866, 6.94, 7.754], [1.526, 2.117, 9.523], [0.364, 6.5, 10.525], [0.553, 8.903, 13.028], [9.058, 6.115, 8.423], [2.924, 9.618, 10.54], [5.565, 9.463, 7.346], [1.804, 0.98, 8.47], [0.674, 4.494, 8.869], [3.583, 2.873, 5.691], [0.832, 9.074, 6.352], [9.635, 3.226, 10.336], [8.568, 6.41, 6.912], [2.099, 10.086, 9.239], [7.041, 9.083, 7.908], [3.903, 4.361, 7.988], [9.777, 6.435, 13.884], [1.005, 6.893, 8.025], [4.42, 4.039, 6.474], [9.868, 6.897, 6.023], [2.504, 8.112, 10.907], [7.307, 1.328, 12.119], [9.535, 0.22, 5.344], [8.294, 2.97, 7.973], [8.489, 5.723, 16.813], [4.521, 9.689, 10.318], [8.001, 0.454, 5.877], [0.483, 0.132, 6.079], [3.167, 1.306, 5.9], [6.786, 10.088, 5.139], [8.024, 4.979, 6.29], [2.966, 4.329, 12.048], [10.157, 3.506, 16.922], [5.9, 4.888, 10.771], [7.524, 7.674, 7.154], [7.779, 2.079, 5.698], [0.487, 0.898, 7.526], [6.978, 9.078, 9.513], [9.705, 3.28, 14.021], [7.997, 10.326, 7.406], [5.934, 3.531, 6.68], [3.774, 6.914, 6.11], [8.167, 2.953, 9.649], [1.474, 10.293, 13.08], [3.366, 3.856, 13.545], [7.532, 3.424, 6.622], [0.035, 8.354, 15.479], [3.947, 5.738, 8.861], [5.308, 9.598, 5.75], [4.627, 8.132, 5.398], [0.841, 7.464, 6.501], [4.285, 0.281, 5.332], [7.722, 1.669, 10.544], [6.058, 7.934, 11.656], [10.243, 1.143, 15.466], [9.841, 1.666, 13.965], [4.343, 5.45, 5.646], [0.084, 5.992, 8.982], [9.991, 8.063, 13.981], [6.97, 4.014, 9.94], [2.496, 10.325, 14.309], [4.476, 4.178, 11.356], [2.745, 5.746, 9.901], [0.546, 1.116, 13.024], [1.712, 0.873, 5.267], [0.722, 3.387, 10.052], [6.356, 2.463, 12.796], [3.614, 3.109, 20.854], [9.487, 4.866, 15.15], [7.622, 1.396, 19.194], [8.814, 8.355, 22.809], [0.833, 1.443, 17.106], [10.111, 3.104, 22.437], [2.2, 8.357, 21.336], [4.863, 3.105, 22.439], [6.335, 10.105, 21.047], [4.084, 9.759, 15.332], [8.46, 8.564, 13.693], [8.864, 6.604, 20.851], [8.847, 10.2, 18.703], [8.814, 1.357, 22.809], [10.111, 6.604, 22.437], [10.112, 10.104, 22.438], [7.448, 1.355, 21.333], [1.118, 4.844, 17.71], [2.396, 8.459, 19.105], [3.615, 3.045, 18.745], [5.825, 6.707, 17.022], [8.863, 10.103, 20.852], [3.565, 8.358, 22.812], [5.693, 4.096, 13.689], [0.286, 6.826, 17.907], [3.565, 4.861, 22.813], [2.199, 4.858, 21.337], [8.932, 6.441, 18.702], [4.974, 4.203, 15.594], [0.756, 4.855, 22.859], [3.565, 1.358, 22.812], [8.815, 4.856, 22.81], [1.086, 6.607, 21.048], [7.679, 10.257, 17.136], [8.865, 3.105, 20.851], [6.008, 8.354, 22.857], [0.092, 9.821, 17.786], [6.336, 3.104, 21.048], [2.835, 6.213, 17.179], [4.862, 10.104, 22.438], [8.878, 3.182, 18.637], [5.112, 8.618, 19.305], [6.007, 1.354, 22.86], [7.449, 2.989, 17.06], [1.086, 3.105, 21.05], [1.086, 10.107, 21.049], [7.449, 4.855, 21.334], [5.225, 0.799, 15.729], [2.198, 1.356, 21.337], [6.495, 4.834, 16.836], [10.147, 4.746, 19.123], [7.448, 8.355, 21.334], [3.68, 10.162, 18.731], [10.09, 1.55, 18.665], [4.898, 1.337, 18.467], [3.614, 10.106, 20.853], [4.862, 6.604, 22.437], [6.335, 6.604, 21.046], [3.615, 6.608, 20.853], [2.222, 3.058, 17.244], [5.543, 8.736, 14.408], [0.757, 8.355, 22.861], [1.644, 3.716, 11.356], [2.443, 1.309, 19.261], [6.464, 1.242, 17.191], [7.288, 4.914, 14.725], [4.999, 4.456, 18.279], [0.757, 1.354, 22.861], [1.036, 5.243, 15.585], [6.007, 4.854, 22.859], [4.875, 6.14, 13.834], [6.621, 5.325, 12.149], [2.405, 5.898, 12.357], [2.428, 10.487, 11.78], [6.529, 10.426, 11.873], [4.466, 6.885, 18.589], [8.16, 8.289, 19.131], [7.565, 4.909, 19.124], [3.062, 5.751, 14.95], [8.507, 1.102, 13.194], [2.787, 7.746, 15.042], [2.423, 0.08, 16.97], [6.726, 7.343, 13.568], [4.017, 8.805, 17.109], [2.442, 4.706, 19.263], [1.465, 8.4, 17.008]]}, "structure_after_r2SCAN": {"cell_angstrom": [10.5, 10.5, 28.0], "elements": "O Si O Si O O O O O O Si O Si O O O O Si O Si O O O Si O O Si O O O O Si Si Si O O Si O Si O O O O O O O Si Si Si O Si O Si Si O Si O O O O Si O Si Si O O O O O O Si O O Hf O O Hf Hf Hf Hf O Hf O O Hf O Hf Hf Hf Hf O Hf O O O Hf O O Hf Hf O O O O O O O O O O O Hf Hf O O O O O Hf O Hf Hf O Hf Hf O O O Hf O O O O O O O Hf O O O O O O O O O O Pa O O Pa O O O Pa O O Pa", "tags": "01110011101001001010010001100110000011100011000111010000011110111111101121121222211212222111122112211222212212121121222121121112222112111112121111111111111111", "positions_angstrom": [[3.092, 1.121, 7.505], [1.905, 6.647, 10.962], [5.329, 5.939, 9.672], [5.954, 9.304, 10.793], [2.183, 6.984, 5.714], [3.866, 6.94, 7.754], [1.541, 2.126, 9.513], [0.346, 6.493, 10.513], [0.344, 8.928, 12.892], [9.058, 6.115, 8.423], [2.867, 9.607, 10.518], [5.565, 9.463, 7.346], [1.804, 0.98, 8.47], [0.653, 4.483, 8.851], [3.583, 2.873, 5.691], [0.832, 9.074, 6.352], [9.609, 3.198, 10.32], [8.568, 6.41, 6.912], [2.058, 10.062, 9.205], [7.041, 9.083, 7.908], [3.903, 4.361, 7.988], [9.482, 6.487, 13.776], [1.005, 6.893, 8.025], [4.42, 4.039, 6.474], [9.868, 6.897, 6.023], [2.481, 8.1, 10.916], [7.217, 1.33, 12.075], [9.535, 0.22, 5.344], [8.294, 2.97, 7.973], [8.28, 5.767, 16.712], [4.458, 9.684, 10.285], [8.001, 0.454, 5.877], [0.483, 0.132, 6.079], [3.167, 1.306, 5.9], [6.786, 10.088, 5.139], [8.024, 4.979, 6.29], [2.91, 4.316, 12.008], [9.92, 3.557, 16.833], [5.871, 4.869, 10.753], [7.524, 7.674, 7.154], [7.779, 2.079, 5.698], [0.487, 0.898, 7.526], [6.948, 9.07, 9.512], [9.562, 3.307, 13.936], [7.997, 10.326, 7.406], [5.934, 3.531, 6.68], [3.774, 6.914, 6.11], [8.142, 2.939, 9.639], [1.309, 10.289, 12.99], [3.288, 3.82, 13.494], [7.532, 3.424, 6.622], [-0.23, 8.411, 15.352], [3.947, 5.738, 8.861], [5.308, 9.598, 5.75], [4.627, 8.132, 5.398], [0.841, 7.464, 6.501], [4.285, 0.281, 5.332], [7.672, 1.656, 10.512], [5.973, 7.935, 11.644], [10.131, 1.183, 15.402], [9.73, 1.694, 13.906], [4.343, 5.45, 5.646], [0.08, 5.988, 8.972], [9.761, 8.116, 13.847], [6.955, 4.011, 9.936], [2.294, 10.237, 14.247], [4.431, 4.172, 11.328], [2.738, 5.744, 9.897], [0.431, 1.147, 12.952], [1.712, 0.873, 5.267], [0.689, 3.37, 10.028], [6.264, 2.471, 12.728], [3.312, 3.141, 20.73], [9.304, 4.891, 15.058], [7.346, 1.42, 19.068], [8.512, 8.387, 22.685], [0.664, 1.467, 17.088], [9.809, 3.136, 22.313], [1.898, 8.389, 21.212], [4.561, 3.137, 22.314], [6.032, 10.137, 20.922], [3.917, 9.729, 15.25], [8.238, 8.63, 13.544], [8.561, 6.636, 20.727], [8.612, 10.228, 18.58], [8.512, 1.389, 22.684], [9.809, 6.636, 22.312], [9.81, 10.136, 22.314], [7.146, 1.387, 21.209], [0.867, 4.897, 17.607], [2.142, 8.479, 18.981], [3.376, 3.089, 18.644], [5.581, 6.732, 16.994], [8.561, 10.135, 20.727], [3.263, 8.39, 22.688], [5.535, 4.077, 13.634], [0.046, 6.88, 17.777], [3.262, 4.893, 22.689], [1.896, 4.89, 21.213], [8.707, 6.49, 18.594], [4.752, 4.239, 15.548], [0.453, 4.887, 22.735], [3.262, 1.39, 22.687], [8.512, 4.888, 22.686], [0.784, 6.639, 20.924], [7.458, 10.3, 17.006], [8.562, 3.137, 20.726], [5.706, 8.386, 22.733], [-0.13, 9.841, 17.677], [6.034, 3.136, 20.924], [2.591, 6.251, 17.089], [4.56, 10.136, 22.314], [8.637, 3.215, 18.536], [4.845, 8.634, 19.227], [5.705, 1.386, 22.736], [7.208, 3.015, 16.955], [0.783, 3.137, 20.926], [0.784, 10.139, 20.925], [7.147, 4.887, 21.209], [4.997, 0.8, 15.658], [1.896, 1.388, 21.213], [6.296, 4.884, 16.798], [9.9, 4.795, 19.03], [7.146, 8.387, 21.21], [3.427, 10.177, 18.633], [9.826, 1.58, 18.57], [4.623, 1.367, 18.366], [3.312, 10.138, 20.729], [4.56, 6.636, 22.313], [6.032, 6.636, 20.922], [3.312, 6.64, 20.729], [2.006, 3.111, 17.132], [5.359, 8.69, 14.348], [0.454, 8.387, 22.737], [1.579, 3.716, 11.343], [2.139, 1.341, 19.104], [6.233, 1.273, 17.126], [7.093, 4.925, 14.685], [4.752, 4.515, 18.222], [0.454, 1.386, 22.737], [0.84, 5.289, 15.462], [5.705, 4.886, 22.735], [4.751, 6.124, 13.788], [6.543, 5.324, 12.142], [2.356, 5.879, 12.346], [2.314, 10.486, 11.727], [6.42, 10.447, 11.826], [4.182, 6.903, 18.53], [7.927, 8.328, 19.002], [7.31, 4.947, 18.974], [2.952, 5.722, 14.937], [8.398, 1.099, 13.16], [2.584, 7.69, 14.941], [2.196, 0.049, 16.872], [6.592, 7.311, 13.541], [3.787, 8.789, 17.024], [2.186, 4.745, 19.146], [1.219, 8.436, 16.855]]}, "run_times": ["melt and quench of 2 cells with the learned potential PET-MAD, 64 runs (158 atoms): 2,570 to 5,644 s each on 4 vCPUs (AMD EPYC, Intel Xeon).", "r²SCAN relaxation, 128 runs (158 atoms): 248 to 4,506 s each on 16 vCPUs (AMD EPYC, Intel Xeon).", "HSE06 single point, 4 runs (158 atoms): 393 to 903 s each on 16 vCPUs (AMD EPYC, Intel Xeon)."]}